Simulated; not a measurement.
{"material": "InMo6S8", "space_group": "R-3 (148)", "method": "Plane-wave PAW DFT in our DFT code, on a perfect, fully ordered crystal, which may really be disordered, or stable only at another pressure or temperature. The main method, r²SCAN, relaxed it at 0 K within its space group, and searched its primitive cell for a lower electronic or magnetic state. Its Fermi surface is in r²SCAN, PBEsol, LAK (the meta-GGA of Lebeda, Aschebrock and Kümmel), HSE06 and r²SCAN with spin–orbit coupling, all from that structure and any moments, with no further search. Spin–orbit coupling is left out unless it's named. The interpolated bands were cut into sheets at a row of energies, for a thermal mean at 295 K, and Chambers's formula was summed over the electrons' semiclassical orbits on them, without magnetic breakdown. Except in any section on phonons, the scattering isn't calculated. Every state is assumed to have either the same mean free path λ or the same relaxation time, whose size then cancels from the weak-field Hall coefficient.", "definitions": "The Hall tensor R is that of E = (R B) × J, and is negative for electrons. Its mean is a third of its trace. The Hall density is 1/|eR|, from that mean, and counts the carriers only for a single round pocket. ρλ is the resistivity times an equal path, and its mean is that of the mean conductivity. The Hall mobility is the size of the mean R over the mean resistivity, so in an anisotropic metal it mixes directions. It's left out where the anisotropy is extreme, or puts it above the mobility for every choice of axes. The ballistic conductance is per area of the named plane. x lies along a, y in the plane of a and b, and z at right angles to both.", "tests": "Our tests, as shares of a Hall tensor's largest component (or of 0.5e-10 m³/C, if that is more), for assumed scattering: in the main method, finer meshes and sheets moved about 4,000 metals' tensors at 0 K by a median 0.3%, about one in 100 by over 10%, and the worst by 56%. Our own sum over the triangles stands in for the orbits where the usual sheets failed, where ρλ differs over tenfold between directions, or where the tensors at 0 and 295 K lie very far apart. In PBEsol, VASP with BoltzTraP2 repeated 131 cells of up to 8 atoms within a median 2.5% for equal paths and 5% for equal times, though a tenth were over about 20% off, and the worst 73%. The finer settings moved the mean transverse magnetoresistance at 100 T nm by a median 0.3% of itself and up to 20%, where it's over 0.001%. HSE06's k-mesh is twice as coarse as the others', and neither it nor the phonons' meshes were tested.", "lab_check": "Our Hall coefficients missed their lab check, which was fixed beforehand for equal paths. In 15 nonmagnetic compounds at room temperature, two of them silicides and none an aluminide, the main method's differed from the measured ones by a median 59%, with one sign wrong, and 5 of 14 elements' signs were wrong too. For equal times the compounds' differed by 57%, with no sign wrong. With the phonons' own scattering they differed by 39%, with no sign wrong, in the 14 that gave a value. Most of the measurements are of films or were read off figures, and three doubtful ones were left out. Other studies of three of our worst misses, which we looked for only afterwards, differ from those used by up to tenfold and lie nearer to ours, so these figures may overstate our errors up to twofold.", "series": ["Crystals in R-3 with 6 Mo, 2+6 S and 1 X in the primitive cell: Hall coefficients"], "doubts": ["Some of these results are doubtful; see the notes after them."], "with_the_phonons'_scattering": "Its phonons weren't calculated, so its stability is unchecked too.", "Hall_coefficient_at_295_K_for_assumed_scattering_1e-10_m3_C": {"r²SCAN": {"equal_mean_free_paths": {"field along a": 1.45, "field along c": 11.1, "mean": 4.66}, "equal_relaxation_times": {"field along a": -3.84, "field along c": -1.13, "mean": -2.94}}, "PBEsol": {"equal_mean_free_paths": {"field along a": -0.227, "field along c": 6.63, "mean": 2.06}, "equal_relaxation_times": {"field along a": -5.28, "field along c": -5.96, "mean": -5.5}}, "LAK": {"equal_mean_free_paths": {"field along a": 3.76, "field along c": 15.7, "mean": 7.75}, "equal_relaxation_times": {"field along a": 1.42, "field along c": 10.1, "mean": 4.31}}, "HSE06": {"equal_mean_free_paths": {"field along a": 2.13, "field along c": 17.3, "mean": 7.2}, "equal_relaxation_times": {"field along a": 4.07, "field along c": 17.1, "mean": 8.4}}, "r²SCAN with spin–orbit coupling": {"equal_mean_free_paths": {"field along a": 1.45, "field along c": 10.8, "mean": 4.57}, "equal_relaxation_times": {"field along a": -3.89, "field along c": -2.38, "mean": -3.39}}}, "its_mean_for_equal_paths": {"sign": "All 5 methods with a value have it positive, though they share that assumption.", "range_across_methods_1e-10_m3_C": 5.69, "as_percent_of_their_mean_size": 110.0, "equal_times_give_the_opposite_sign_in": ["r²SCAN", "PBEsol", "r²SCAN with spin–orbit coupling"]}, "from_that_mean": {"LAK": {"sign": "as of holes", "Hall_density_1e22_per_cm3": 0.805, "Hall_density_per_atom": 0.15, "Hall_mobility_for_each_nm_of_path_cm2_V_s": 1.82}, "HSE06": {"sign": "as of holes", "Hall_density_1e22_per_cm3": 0.867, "Hall_density_per_atom": 0.161, "Hall_mobility_for_each_nm_of_path_cm2_V_s": 1.62}}, "by_band_in_r²SCAN_for_equal_paths": {"about": "The bands near the Fermi level, upwards in energy, but for those with next to no part. Two that a screw axis sticks together on a face of the zone count as one.", "bands": [{"percent_of_the_conductivity": 0.0, "part_of_the_mean_Hall_coefficient_1e-10_m3_C": 0.013}, {"percent_of_the_conductivity": 20.5, "part_of_the_mean_Hall_coefficient_1e-10_m3_C": 9.18}, {"percent_of_the_conductivity": 70.2, "part_of_the_mean_Hall_coefficient_1e-10_m3_C": -0.859}, {"percent_of_the_conductivity": 9.3, "part_of_the_mean_Hall_coefficient_1e-10_m3_C": -3.67}]}, "magnetoresistance": {"about": "The rise of the resistivity in a field, in % and to no finer than 0.001, for equal paths. It depends only on the field times the path. A mean is over fields and currents along x, y and z. These values have no lab check.", "transverse_mean": {"r²SCAN": {"100 T nm": 1.3, "1000 T nm": 44.0}, "PBEsol": {"100 T nm": 1.4, "1000 T nm": 45.0}, "LAK": {"100 T nm": 1.3, "1000 T nm": 42.0}, "HSE06": {"100 T nm": 1.4, "1000 T nm": 41.0}, "r²SCAN with spin–orbit coupling": {"100 T nm": 1.2, "1000 T nm": 44.0}}, "longitudinal_mean": {"r²SCAN": {"100 T nm": 0.79, "1000 T nm": 17.0}, "PBEsol": {"100 T nm": 0.86, "1000 T nm": 18.0}, "LAK": {"100 T nm": 0.72, "1000 T nm": 17.0}, "HSE06": {"100 T nm": 0.84, "1000 T nm": 18.0}, "r²SCAN with spin–orbit coupling": {"100 T nm": 0.71, "1000 T nm": 17.0}}, "in_r²SCAN_at_100_T_nm": {"field along x": {"current along x": 0.91, "current along y": 1.8, "current along z": 1.2}, "field along y": {"current along x": 1.8, "current along y": 0.96, "current along z": 1.2}, "field along z": {"current along x": 1.0, "current along y": 1.0, "current along z": 0.49}}}, "Fermi_surface": {"r²SCAN": {"rho_lambda_1e-16_ohm_m2": {"along a": 49.9, "along c": 27.7, "mean": 39.4}, "mean_speed_1e5_m_s": 2.24, "ballistic_conductance_1e15_S_m2": {"(0001)": 0.234, "(10-10)": 0.161, "(11-20)": 0.159, "(10-11)": 0.196}}, "PBEsol": {"rho_lambda_1e-16_ohm_m2": {"along a": 43.5, "along c": 26.9, "mean": 36.1}, "mean_speed_1e5_m_s": 2.32, "ballistic_conductance_1e15_S_m2": {"(0001)": 0.245, "(10-10)": 0.182, "(11-20)": 0.179, "(10-11)": 0.214}}, "LAK": {"rho_lambda_1e-16_ohm_m2": {"along a": 55.7, "along c": 28.9, "mean": 42.5}, "mean_speed_1e5_m_s": 2.03, "ballistic_conductance_1e15_S_m2": {"(0001)": 0.222, "(10-10)": 0.146, "(11-20)": 0.144, "(10-11)": 0.182}}, "HSE06": {"rho_lambda_1e-16_ohm_m2": {"along a": 58.2, "along c": 30.1, "mean": 44.4}, "mean_speed_1e5_m_s": 2.29, "ballistic_conductance_1e15_S_m2": {"(0001)": 0.214, "(10-10)": 0.14, "(11-20)": 0.138, "(10-11)": 0.173}}, "r²SCAN with spin–orbit coupling": {"rho_lambda_1e-16_ohm_m2": {"along a": 51.2, "along c": 27.7, "mean": 39.9}, "mean_speed_1e5_m_s": 2.21, "ballistic_conductance_1e15_S_m2": {"(0001)": 0.233, "(10-10)": 0.158, "(11-20)": 0.156, "(10-11)": 0.193}}}, "at_0_K": {"Hall_coefficient_1e-10_m3_C": {"r²SCAN": {"equal_mean_free_paths": {"field along a": -3.01, "field along c": 9.78, "mean": 1.25}, "equal_relaxation_times": {"field along a": -5.51, "field along c": -0.252, "mean": -3.75}}, "LAK": {"equal_mean_free_paths": {"field along a": -1.85, "field along c": 14.7, "mean": 3.65}, "equal_relaxation_times": {"field along a": -0.594, "field along c": 11.3, "mean": 3.36}}, "HSE06": {"equal_mean_free_paths": {"field along a": -2.94, "field along c": 16.3, "mean": 3.49}, "equal_relaxation_times": {"field along a": 1.25, "field along c": 18.8, "mean": 7.1}}}, "largest_change_of_a_component_with_finer_meshes_and_sheets_in_r²SCAN": {"equal_mean_free_paths": {"1e-10_m3_C": 0.017, "percent_of_the_largest_component": 0.2}, "equal_relaxation_times": {"1e-10_m3_C": 0.035, "percent_of_the_largest_component": 0.6}}}, "copper_calculated_likewise": {"Hall_coefficient_at_295_K_1e-10_m3_C": {"with_the_phonons'_scattering": {"r²SCAN": -0.399, "PBEsol": -0.389, "RPBE": -0.477}, "equal_mean_free_paths": {"r²SCAN": -0.357, "PBEsol": -0.358, "LAK": -0.35, "HSE06": -0.375}, "equal_relaxation_times": {"r²SCAN": -0.452, "PBEsol": -0.453, "LAK": -0.444, "HSE06": -0.472}}, "transverse_magnetoresistance_at_100_T_nm_percent": {"r²SCAN": 0.027, "PBEsol": 0.027, "LAK": 0.027, "HSE06": 0.028}}, "structure_in_r²SCAN": {"conventional_cell": {"lengths_A": [9.4012, 9.4012, 10.9285], "angles_deg": [90.0, 90.0, 120.0]}, "primitive_vectors_A": [[4.7006, 2.7139, 3.6428], [-4.7006, 2.7139, 3.6428], [0.0, -5.4278, 3.6428]], "fractional_sites": [["In", 0.0, 0.0, 0.0], ["Mo", 0.4149, 0.556, 0.2266], ["Mo", 0.2266, 0.4149, 0.556], ["Mo", 0.556, 0.2266, 0.4149], ["Mo", 0.5851, 0.444, 0.7734], ["Mo", 0.7734, 0.5851, 0.444], ["Mo", 0.444, 0.7734, 0.5851], ["S", 0.2322, 0.2322, 0.2322], ["S", 0.7678, 0.7678, 0.7678], ["S", 0.2676, 0.6285, 0.8712], ["S", 0.8712, 0.2676, 0.6285], ["S", 0.6285, 0.8712, 0.2676], ["S", 0.7324, 0.3715, 0.1288], ["S", 0.1288, 0.7324, 0.3715], ["S", 0.3715, 0.1288, 0.7324]]}, "notes_on_the_results": {"doubts": ["In HSE06 the program warned of a possible lower state, with a gap or unpaired spins, though true metals can get that warning too. None was searched for.", "The mean Hall coefficient's sign depends on the scattering: r²SCAN's for equal paths is the opposite of that for equal times, and so may be wrong."]}, "run_times": ["r²SCAN relaxation of the crystal, with a search for lower electronic states, in our DFT code (15 atoms): 134 s on 32 vCPUs (AMD EPYC).", "r²SCAN Fermi sheets at 295 K, with their orbits in a magnetic field, in our DFT code (15 atoms): 91 s on 16 vCPUs (AMD EPYC).", "r²SCAN Fermi sheets at 0 K, with their orbits in a magnetic field, in our DFT code, 2 runs (15 atoms): 23 to 257 s each on 16 vCPUs (AMD EPYC, Intel Xeon).", "PBEsol Fermi sheets at 295 K, with their orbits in a magnetic field, in our DFT code (15 atoms): 173 s on 16 vCPUs (Intel Xeon).", "LAK Fermi sheets at 295 K, with their orbits in a magnetic field, in our DFT code (15 atoms): 162 s on 16 vCPUs (Intel Xeon).", "LAK Fermi sheets at 0 K, with their orbits in a magnetic field, in our DFT code (15 atoms): 100 s on 16 vCPUs (Intel Xeon).", "HSE06 Fermi sheets at 295 K, with their orbits in a magnetic field, in our DFT code (15 atoms): 209 s on 16 vCPUs (Intel Xeon).", "HSE06 Fermi sheets at 0 K, with their orbits in a magnetic field, in our DFT code (15 atoms): 97 s on 16 vCPUs (Intel Xeon).", "r²SCAN with spin–orbit coupling Fermi sheets at 295 K, with their orbits in a magnetic field, in our DFT code (15 atoms): 142 s on 16 vCPUs (AMD EPYC)."]}